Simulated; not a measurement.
{"formula": "C12H6F2N2O4Zn", "space_group": "Fdd2", "property": "Bader charges", "method": {"name": "r²SCAN+rVV10, with Bader's analysis of the density", "program": "our DFT code", "known_error": "In our tests on over 100 crystals, our DFT code's and VASP's mean charges of an element differed by 0.01 e in the median, and by about 0.3 e at most, in perchlorates, where our DFT code's match a calculation with all the electrons."}, "notes": ["Sites are numbered by element in the order of the structure's list, and are given only where an element's atoms differ by 0.05 e or more.", "A Bader charge is not an oxidation state: in a salt it's usually smaller, and in an alloy it also counts how the atoms share the space.", "Our own script averages the atoms' charges, and gives any maximum of the density on a bond between two like atoms of a non-metal or metalloid to those atoms.", "The remaining notes are on the crystal's structure and ground state.", "The gap in r²SCAN+rVV10 is typically 20 to 30% too narrow, by our tests."], "structure": {"cell": {"a": 12.309, "b": 19.876, "c": 9.353}, "sites": [["Zn", "8a", 0, 0, 0.0008], ["C", "16b", 0, 0.1771, 0.5308], ["C", "16b", 0.0215, 0.1091, 0.5507], ["C", "16b", 0.0688, 0.2152, 0.4452], ["C", "16b", 0.0711, 0.3736, 0.6486], ["C", "16b", 0.0945, 0.2899, 0.1017], ["C", "16b", 0.1108, 0.0834, 0.4799], ["O", "16b", 0.1072, 0.0728, 0.9497], ["O", "16b", 0.1223, 0.2319, 0.0653], ["N", "16b", 0.0931, 0.4393, 0.6329], ["H", "16b", -0.0009, 0.3535, 0.5967], ["H", "16b", 0.0297, 0.4219, 0.1188], ["H", "16b", 0.0522, 0.268, 0.4263], ["F", "16b", 0.1162, 0.2676, 0.7408]], "relaxed_in": "r²SCAN+rVV10", "starting_structure": "a measured one from the Crystallography Open Database"}, "values": {"mean_charges_e": {"Zn": 1.34, "C": 0.56, "O": -1.25, "N": -1.34, "H": 0.16, "F": -0.69}, "charges_of_unlike_sites_e": {"C1": 0.01, "C2": 0.02, "C3": 0.56, "C4": 0.56, "C5": 1.73, "C6": 0.5, "H1": 0.18, "H2": 0.18, "H3": 0.12}, "mean_basin_volumes_Å3": {"Zn": 10.0, "C": 9.0, "O": 17.0, "N": 14.2, "H": 5.5, "F": 14.9}}, "ground_state": {"method": "r²SCAN+rVV10", "program": "our DFT code", "energy_above_hull_meV_per_atom": 281, "magnetic_order": "none"}, "notes_on_the_results": {"notes": ["The basins leave out 3% of the cell, where the density is under 0.001 electrons per bohr³."]}, "run_times": {"this_property": ["Our DFT code, r²SCAN+rVV10 single point with Bader charges (54 atoms, 75 k-points): 36 s on 16 vCPUs (AMD EPYC)."]}}